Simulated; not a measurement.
{"title": "Infrared bands before and after a step. First ligand exchange, on α-cristobalite SiO₂(101) with 4.9 single silanols per nm²: SiMe₃(OEt) binds at O–H and loses Me as CH₄", "sort": "first ligand exchange", "process": "Steps of this sort occur in an inhibitor's adsorption for area-selective deposition. These molecules and this surface are one of many combinations that were calculated for comparison, and need not be a working process.", "equation": "O–H* + SiMe₃(OEt) → O–SiMe₂(OEt)* + CH₄", "notation": "A star marks what is bound to the surface. Me is methyl and OEt is ethoxo.", "surface": "α-cristobalite SiO₂(101) with 4.9 single silanols per nm²", "molecules": ["SiMe₃(OEt), ethoxytrimethylsilane", "CH₄, methane"], "series": [{"series": "on several surfaces: SiMe₃(OEt) binds at X–H and loses Me as CH₄", "what_changes": "the surface", "here": "α-cristobalite SiO₂(101) with 4.9 single silanols per nm²"}, {"series": "on α-cristobalite SiO₂(101) with 4.9 single silanols per nm²: a precursor of Si binds at O–H and loses Me as CH₄", "what_changes": "the rest of the precursor", "here": "SiMe₃(OEt)"}, {"series": "on α-cristobalite SiO₂(101) with 4.9 single silanols per nm²: SiMe₃(OEt) binds at O–H and loses L as HL", "what_changes": "which ligand L reacts", "here": "Me"}], "method": {"structures": "The slab was cut from the bulk crystal, with two sheets of tetrahedra. Its lowest layers are held at the bulk's places, and their cut bonds are capped with H. Its top was annealed with the learned potential PET-MAD-S 1.6, and r²SCAN+rVV10 then chose among several forms. The cell has r²SCAN+rVV10's own lattice constants. A learned potential (or in a few steps a rule) proposed the step's product, and r²SCAN+rVV10 in our DFT code relaxed it and the surface before the step. Lower forms may exist. The periodic cell is 12.86 by 12.86 Å at 99°, with about 10 Å of vacuum along z. For this record each method relaxed all but the 40 held atoms again, in that same cell, by our quasi-Newton optimiser on VASP's forces, to 0.015 eV/Å unless a doubt says otherwise.", "dft": "Plane-wave PAW DFT in VASP 6.6.1, with a cutoff of 520 eV, the Γ point alone, Gaussian smearing of 0.01 eV, a dipole correction, and no spin unless a note says so. A value is r²SCAN+rVV10's unless it names another method.", "vibrations": "Each method's force constants are from central differences of its forces, at ±0.03 Å, or ±0.015 Å for an H on C, N, O, F or another H. Only the atoms whose positions are listed move: the added and the reacting groups, some other groups whose bond to H the step stretches, shortens or turns, and some of the atoms that hold them. The others are held in place, and atoms that a translation of the slab relates share their constants.", "bands": "A band gathers nearby modes with one assignment, and gives their summed intensity and their mean wavenumber, weighted by the intensities of r²SCAN+rVV10's modes. Another method's modes, and those with every moving H replaced by D, are matched by overlap, and left out where that is poor. Modes under 300 cm⁻¹ aren't given, nor the slab's own, nor most that are dark because like groups move out of phase. A band's coupling is the kinetic energy that the held neighbours would have as free masses, as a share of its own. It's stated from 4%, where the band is less sure, and the band is left out from 8%, or from 30% for a ligand's own motion. Some that are given still lie among the slab's own phonons, and would mix with them.", "assignments": "Our code makes the assignments, by each bond's share of the potential energy and the bends' kinetic energies. Shares are rough for bends, and for bonds in a ring or a bridge, so a name with a share under half is unsure too. “On” lists a group's bonded neighbours, and a dash says nothing of a bond's order. Symmetric and antisymmetric compare a bridge's bonds to like atoms, and otherwise the like bonds of the atom that is named first. A skeletal bend changes the directions of the named atom's bonds to heavy atoms. Its share is scaled down above 1100 cm⁻¹, where such motion is mostly recoil. A group is called hydrogen-bonded if its H points towards a C, N, O or F within 2.2 Å, and weakly so within 2.6 Å. Those limits are 2.3 and 2.9 Å for a heavier chalcogen or halogen, and 1.8 and 2.05 Å for a hydride. A force constant is the Cartesian one between the bond's two atoms, along the bond, and not a valence one.", "intensities": "An intensity is the usual double-harmonic one, per mole of cells, for only the named directions of the field. The normal one is from the slope of the whole cell's dipole, so it includes the slab's screening, and is that for a field in the vacuum. That slope is found from the forces in fields of ±0.1 V/Å in PBEsol, and otherwise from the displacements. The in-plane one sums both directions, from PBEsol's Born charges by perturbation theory, with no dipole correction. These are rough on so few k-points, and what their sum misses zero by is taken off the slab's own heavy atoms. ", "anharmonicity": "“With anharmonicity” is an estimate for stretches of H, which takes each bond as a Morse oscillator whose exponent is from DFT's forces at ±0.06 Å, with one exponent for all of a carbon's H. It's rough for hydrogen-bonded groups."}, "known_errors": ["Against 27 measured bands of groups on oxides and nitrides, mostly as powders or films, r²SCAN+rVV10's wavenumbers (with anharmonicity for stretches of H, and otherwise harmonic) are a median 1.5% off, or 27 cm⁻¹, with 11 too high. 25 are within 6%, and the worst is 9% off. Of 24 differences of 20 cm⁻¹ or more between like bands, 19 have the right sign, and their median error is 60%. 2 more measured bands couldn't be matched with a calculated one. 1 hadn't finished, and couldn't turn the verdict. That missed our marks, which were a median of 2.5%, nine in ten within 6%, four signs in five, and differences to 50%.", "Intensities weren't checked on surfaces. In 21 measured bands of 8 small gases, r²SCAN+rVV10's are a median 18% off, and lie between 0.7 and 1.6 times the measured ones, which are themselves unsure by 10 to 20%.", "The former's intensities of over 10 km/mol changed by a median of under 1% (at most 87%).", "The former's intensities of over 10 km/mol changed by a median 3% (at most 25%).", "Wavenumbers are unscaled, and are for this one structure at rest, with its periodic images moving in phase. Overtones, Fermi resonances, line widths, temperature, other conformers and sites, and coupling to groups that are held are all left out."], "before_the_step": {"moving_atoms": "Si₄H₄O₄", "modes_given": "12 of 36", "bands": [{"assignment": "O–H stretch of weakly hydrogen-bonded OH on Si", "at": "O105 O107", "modes": 2, "harmonic_per_cm": {"r²SCAN+rVV10": 3773, "rev-vdW-DF2": 3623, "PBEsol": 3589}, "with_anharmonicity_per_cm": 3582, "harmonic_with_D_per_cm": 2748, "bond_Å": {"r²SCAN+rVV10": 0.964, "rev-vdW-DF2": 0.976, "PBEsol": 0.979}, "force_constant_eV_per_Å2": 48.9, "hydrogen_bond": "2.55 Å from H to O"}, {"assignment": "O–H stretch of weakly hydrogen-bonded OH on Si", "at": "O97 O98", "modes": 2, "harmonic_per_cm": {"r²SCAN+rVV10": 3696, "rev-vdW-DF2": 3539, "PBEsol": 3491}, "with_anharmonicity_per_cm": 3499, "harmonic_with_D_per_cm": 2692, "bond_Å": {"r²SCAN+rVV10": 0.968, "rev-vdW-DF2": 0.981, "PBEsol": 0.985}, "force_constant_eV_per_Å2": 47.1, "hydrogen_bond": "2.30 Å from H to O"}, {"assignment": "bend of OH on Si", "at": "O97 O98", "share_percent": 59, "mixed_with": "Si–O stretch of OH on Si (23%); motion of the slab's own bonds (18%)", "modes": 2, "harmonic_per_cm": {"r²SCAN+rVV10": 982, "rev-vdW-DF2": 977, "PBEsol": 991}, "normal_intensity_km_per_mol": {"r²SCAN+rVV10": 1.9, "rev-vdW-DF2": 16, "PBEsol": 17}, "in_plane_intensity_km_per_mol": {"PBEsol": 190}}, {"assignment": "Si–O stretch of OH on Si", "at": "O97 O98 O105 O107", "share_percent": 54, "mixed_with": "bend of OH on Si (27%); motion of the slab's own bonds (19%)", "modes": 6, "harmonic_per_cm": {"r²SCAN+rVV10": 916, "rev-vdW-DF2": 894, "PBEsol": 906}, "range_per_cm": [890, 956], "by_field_per_cm": {"normal": 921, "in_plane": 913}, "harmonic_with_D_per_cm": 879, "bond_Å": {"r²SCAN+rVV10": 1.63, "rev-vdW-DF2": 1.645, "PBEsol": 1.641}, "force_constant_eV_per_Å2": 26.3}], "strongest_left_out_for_their_coupling": ["torsion of OH on Si"], "positions_Å": "Si73 4.94 7.49 11.13; Si74 1.21 10.66 11.13; Si81 4.99 12.28 11.49; Si83 8.72 9.10 11.49; O97 5.18 8.17 12.60; O98 1.45 11.35 12.60; H101 6.09 8.13 12.93; H102 2.36 11.31 12.93; O105 4.64 11.54 12.91; O107 8.37 8.37 12.91; H109 5.03 10.68 13.07; H111 8.76 7.50 13.07"}, "after_the_step": {"moving_atoms": "Si₅C₄H₁₄O₅", "modes_given": "46 of 84", "bands": [{"assignment": "O–H stretch of OH on Si", "at": "O107", "modes": 1, "harmonic_per_cm": {"r²SCAN+rVV10": 3792, "rev-vdW-DF2": 3651, "PBEsol": 3616}, "with_anharmonicity_per_cm": 3604, "harmonic_with_D_per_cm": 2762, "bond_Å": {"r²SCAN+rVV10": 0.963, "rev-vdW-DF2": 0.974, "PBEsol": 0.977}, "force_constant_eV_per_Å2": 49.5}, {"assignment": "O–H stretch of hydrogen-bonded OH on Si", "at": "O97", "modes": 1, "harmonic_per_cm": {"r²SCAN+rVV10": 3558, "rev-vdW-DF2": 3434, "PBEsol": 3415}, "with_anharmonicity_per_cm": 3330, "harmonic_with_D_per_cm": 2595, "bond_Å": {"r²SCAN+rVV10": 0.973, "rev-vdW-DF2": 0.984, "PBEsol": 0.987}, "force_constant_eV_per_Å2": 43.9, "hydrogen_bond": "1.91 Å from H to O"}, {"assignment": "O–H stretch of hydrogen-bonded OH on Si", "at": "O98", "modes": 1, "harmonic_per_cm": {"r²SCAN+rVV10": 3434, "rev-vdW-DF2": 3298, "PBEsol": 3219}, "with_anharmonicity_per_cm": 3189, "harmonic_with_D_per_cm": 2503, "bond_Å": {"r²SCAN+rVV10": 0.979, "rev-vdW-DF2": 0.991, "PBEsol": 0.997}, "force_constant_eV_per_Å2": 41.0, "hydrogen_bond": "1.83 Å from H to O"}, {"assignment": "antisymmetric C–H stretch of CH₃ on C", "at": "C126", "modes": 2, "harmonic_per_cm": {"r²SCAN+rVV10": 3110, "rev-vdW-DF2": 3025, "PBEsol": 3044}, "range_per_cm": [3106, 3116], "by_field_per_cm": {"normal": 3107, "in_plane": 3112}, "with_anharmonicity_per_cm": 2983, "harmonic_with_D_per_cm": 2303, "normal_intensity_km_per_mol": {"r²SCAN+rVV10": 12, "rev-vdW-DF2": 11, "PBEsol": 5.8}, "in_plane_intensity_km_per_mol": {"PBEsol": 11}, "bond_Å": {"r²SCAN+rVV10": 1.092, "rev-vdW-DF2": 1.101, "PBEsol": 1.102}, "force_constant_eV_per_Å2": 30.1}, {"assignment": "antisymmetric C–H stretch of CH₃ on Si", "at": "C118 C122", "modes": 4, "harmonic_per_cm": {"r²SCAN+rVV10": 3101, "rev-vdW-DF2": 3019, "PBEsol": 3043}, "range_per_cm": [3098, 3104], "with_anharmonicity_per_cm": 2975, "harmonic_with_D_per_cm": 2294, "normal_intensity_km_per_mol": {"r²SCAN+rVV10": 5.8, "rev-vdW-DF2": 5.9, "PBEsol": 4.1}, "in_plane_intensity_km_per_mol": {"PBEsol": 11}, "bond_Å": {"r²SCAN+rVV10": 1.094, "rev-vdW-DF2": 1.102, "PBEsol": 1.104}, "force_constant_eV_per_Å2": 30.1}, {"assignment": "antisymmetric C–H stretch of CH₂ on C and O", "at": "C127", "modes": 1, "harmonic_per_cm": {"r²SCAN+rVV10": 3039, "rev-vdW-DF2": 2956, "PBEsol": 2966}, "with_anharmonicity_per_cm": 2906, "harmonic_with_D_per_cm": 2258, "normal_intensity_km_per_mol": {"r²SCAN+rVV10": 0.0, "rev-vdW-DF2": 0.0, "PBEsol": 0.0}, "in_plane_intensity_km_per_mol": {"PBEsol": 16}, "bond_Å": {"r²SCAN+rVV10": 1.097, "rev-vdW-DF2": 1.105, "PBEsol": 1.107}, "force_constant_eV_per_Å2": 28.8}, {"assignment": "symmetric C–H stretch of CH₃ on C", "at": "C126", "modes": 1, "harmonic_per_cm": {"r²SCAN+rVV10": 3028, "rev-vdW-DF2": 2950, "PBEsol": 2960}, "with_anharmonicity_per_cm": 2901, "harmonic_with_D_per_cm": 2179, "normal_intensity_km_per_mol": {"r²SCAN+rVV10": 0.5, "rev-vdW-DF2": 0.3, "PBEsol": 0.3}, "in_plane_intensity_km_per_mol": {"PBEsol": 6.6}, "bond_Å": {"r²SCAN+rVV10": 1.093, "rev-vdW-DF2": 1.101, "PBEsol": 1.102}, "force_constant_eV_per_Å2": 30.1}, {"assignment": "symmetric C–H stretch of CH₃ on Si", "at": "C118 C122", "modes": 2, "harmonic_per_cm": {"r²SCAN+rVV10": 3016, "rev-vdW-DF2": 2939, "PBEsol": 2952}, "with_anharmonicity_per_cm": 2889, "harmonic_with_D_per_cm": 2167, "normal_intensity_km_per_mol": {"r²SCAN+rVV10": 3.9, "rev-vdW-DF2": 4.0, "PBEsol": 3.1}, "in_plane_intensity_km_per_mol": {"PBEsol": 5.7}, "bond_Å": {"r²SCAN+rVV10": 1.094, "rev-vdW-DF2": 1.102, "PBEsol": 1.103}, "force_constant_eV_per_Å2": 30.1}, {"assignment": "symmetric C–H stretch of CH₂ on C and O", "at": "C127", "modes": 1, "harmonic_per_cm": {"r²SCAN+rVV10": 2995, "rev-vdW-DF2": 2915, "PBEsol": 2923}, "with_anharmonicity_per_cm": 2861, "harmonic_with_D_per_cm": 2174, "normal_intensity_km_per_mol": {"r²SCAN+rVV10": 31, "rev-vdW-DF2": 29, "PBEsol": 29}, "in_plane_intensity_km_per_mol": {"PBEsol": 0.6}, "bond_Å": {"r²SCAN+rVV10": 1.097, "rev-vdW-DF2": 1.105, "PBEsol": 1.108}, "force_constant_eV_per_Å2": 28.7}, {"assignment": "scissor of CH₂ on C and O", "at": "C127", "modes": 1, "harmonic_per_cm": {"r²SCAN+rVV10": 1504, "rev-vdW-DF2": 1459, "PBEsol": 1439}, "harmonic_with_D_per_cm": 1111, "normal_intensity_km_per_mol": {"r²SCAN+rVV10": 0.9, "rev-vdW-DF2": 1.0, "PBEsol": 1.4}, "in_plane_intensity_km_per_mol": {"PBEsol": 1.7}}, {"assignment": "antisymmetric deformation of CH₃ on C", "at": "C126", "modes": 2, "harmonic_per_cm": {"r²SCAN+rVV10": 1477, "rev-vdW-DF2": 1434, "PBEsol": 1413}, "range_per_cm": [1475, 1482], "harmonic_with_D_per_cm": 1061, "normal_intensity_km_per_mol": {"r²SCAN+rVV10": 2.7, "rev-vdW-DF2": 2.5, "PBEsol": 3.4}, "in_plane_intensity_km_per_mol": {"PBEsol": 7.6}}, {"assignment": "antisymmetric deformation of CH₃ on Si", "at": "C118 C122", "modes": 4, "harmonic_per_cm": {"r²SCAN+rVV10": 1445, "rev-vdW-DF2": 1405, "PBEsol": 1381}, "range_per_cm": [1432, 1447], "harmonic_with_D_per_cm": 1042, "normal_intensity_km_per_mol": {"r²SCAN+rVV10": 6.2, "rev-vdW-DF2": 6.0, "PBEsol": 6.7}, "in_plane_intensity_km_per_mol": {"PBEsol": 9.7}}, {"assignment": "umbrella of CH₃ on C", "at": "C126", "share_percent": 49, "mixed_with": "wag of CH₂ on C and O (44%)", "modes": 2, "harmonic_per_cm": {"r²SCAN+rVV10": 1405, "rev-vdW-DF2": 1366, "PBEsol": 1347}, "range_per_cm": [1386, 1406], "harmonic_with_D_per_cm": 1178, "normal_intensity_km_per_mol": {"r²SCAN+rVV10": 0.8, "rev-vdW-DF2": 0.8, "PBEsol": 1.0}, "in_plane_intensity_km_per_mol": {"PBEsol": 24}}, {"assignment": "twist of CH₂ on C and O", "at": "C127", "share_percent": 79, "mixed_with": "rock of CH₃ on C (17%)", "modes": 1, "harmonic_per_cm": {"r²SCAN+rVV10": 1312, "rev-vdW-DF2": 1270, "PBEsol": 1257}, "normal_intensity_km_per_mol": {"r²SCAN+rVV10": 0.0, "rev-vdW-DF2": 0.0, "PBEsol": 0.1}, "in_plane_intensity_km_per_mol": {"PBEsol": 0.9}}, {"assignment": "umbrella of CH₃ on Si", "at": "C118 C122", "modes": 2, "harmonic_per_cm": {"r²SCAN+rVV10": 1279, "rev-vdW-DF2": 1250, "PBEsol": 1222}, "range_per_cm": [1275, 1282], "harmonic_with_D_per_cm": 1018, "normal_intensity_km_per_mol": {"r²SCAN+rVV10": 41, "rev-vdW-DF2": 34, "PBEsol": 58}, "in_plane_intensity_km_per_mol": {"PBEsol": 69}}, {"assignment": "antisymmetric Si–O stretch of O on two Si", "at": "O105", "modes": 1, "harmonic_per_cm": {"r²SCAN+rVV10": 1192, "rev-vdW-DF2": 1153, "PBEsol": 1164}, "harmonic_with_D_per_cm": 1192, "bond_Å": {"r²SCAN+rVV10": 1.608, "rev-vdW-DF2": 1.62, "PBEsol": 1.617}, "force_constant_eV_per_Å2": 27.6}, {"assignment": "rock of CH₃ on C", "at": "C126", "share_percent": 42, "mixed_with": "rock of CH₂ on C and O (41%)", "modes": 1, "harmonic_per_cm": {"r²SCAN+rVV10": 1173, "rev-vdW-DF2": 1136, "PBEsol": 1124}, "normal_intensity_km_per_mol": {"r²SCAN+rVV10": 0.1, "rev-vdW-DF2": 0.0, "PBEsol": 0.0}}, {"assignment": "rock of CH₃ on C", "at": "C126", "share_percent": 41, "mixed_with": "C–C stretch of CH₃ on C (34%)", "modes": 1, "harmonic_per_cm": {"r²SCAN+rVV10": 1123, "rev-vdW-DF2": 1091, "PBEsol": 1094}, "harmonic_with_D_per_cm": 939}, {"assignment": "bend of OH on Si", "at": "O98", "modes": 1, "harmonic_per_cm": {"r²SCAN+rVV10": 1069, "rev-vdW-DF2": 1058, "PBEsol": 1067}, "harmonic_with_D_per_cm": 807}, {"assignment": "O–C stretch of CH₂ on C and O", "at": "C127", "share_percent": 56, "mixed_with": "C–C stretch of CH₃ on C (23%)", "modes": 1, "harmonic_per_cm": {"r²SCAN+rVV10": 1051, "rev-vdW-DF2": 1023, "PBEsol": 1042}, "bond_Å": {"r²SCAN+rVV10": 1.449, "rev-vdW-DF2": 1.456, "PBEsol": 1.448}, "force_constant_eV_per_Å2": 16.4}, {"assignment": "Si–O stretch of OH on Si", "at": "O97 O107", "share_percent": 62, "mixed_with": "motion of the slab's own bonds (21%); bend of OH on Si (16%)", "modes": 2, "harmonic_per_cm": {"r²SCAN+rVV10": 980, "rev-vdW-DF2": 957, "PBEsol": 967}, "range_per_cm": [975, 991], "harmonic_with_D_per_cm": 949, "bond_Å": {"r²SCAN+rVV10": 1.618, "rev-vdW-DF2": 1.63, "PBEsol": 1.625}, "force_constant_eV_per_Å2": 28.2}, {"assignment": "C–C stretch of CH₃ on C", "at": "C126", "share_percent": 28, "mixed_with": "Si–O stretch of O on C and Si (26%); O–C stretch of CH₂ on C and O (17%)", "modes": 1, "harmonic_per_cm": {"r²SCAN+rVV10": 946, "rev-vdW-DF2": 915, "PBEsol": 921}, "bond_Å": {"r²SCAN+rVV10": 1.507, "rev-vdW-DF2": 1.513, "PBEsol": 1.506}, "force_constant_eV_per_Å2": 20.2}, {"assignment": "Si–O stretch of OH on Si", "at": "O97 O98", "share_percent": 62, "mixed_with": "bend of OH on Si (19%)", "modes": 2, "harmonic_per_cm": {"r²SCAN+rVV10": 927, "rev-vdW-DF2": 897, "PBEsol": 912}, "range_per_cm": [909, 932], "harmonic_with_D_per_cm": 903, "bond_Å": {"r²SCAN+rVV10": 1.625, "rev-vdW-DF2": 1.638, "PBEsol": 1.631}, "force_constant_eV_per_Å2": 26.7}, {"assignment": "bend of OH on Si", "at": "O107", "share_percent": 55, "mixed_with": "Si–O stretch of OH on Si (22%)", "modes": 1, "harmonic_per_cm": {"r²SCAN+rVV10": 887, "rev-vdW-DF2": 869, "PBEsol": 876}}, {"assignment": "rock of CH₃ on Si", "at": "C118 C122", "share_percent": 64, "modes": 2, "harmonic_per_cm": {"r²SCAN+rVV10": 838, "rev-vdW-DF2": 819, "PBEsol": 808}, "range_per_cm": [836, 865], "by_field_per_cm": {"normal": 850, "in_plane": 837}, "harmonic_with_D_per_cm": 726}, {"assignment": "rock of CH₃ on C", "at": "C126", "share_percent": 36, "mixed_with": "rock of CH₂ on C and O (34%)", "modes": 1, "harmonic_per_cm": {"r²SCAN+rVV10": 820, "rev-vdW-DF2": 796, "PBEsol": 778}, "harmonic_with_D_per_cm": 599, "normal_intensity_km_per_mol": {"r²SCAN+rVV10": 0.7, "rev-vdW-DF2": 2.5, "PBEsol": 0.5}}, {"assignment": "antisymmetric Si–C stretch of CH₃ on Si", "at": "C118 C122", "share_percent": 47, "mixed_with": "rock of CH₃ on Si (19%); skeletal bend at Si on two C and two O (18%)", "modes": 1, "harmonic_per_cm": {"r²SCAN+rVV10": 809, "rev-vdW-DF2": 789, "PBEsol": 794}, "bond_Å": {"r²SCAN+rVV10": 1.846, "rev-vdW-DF2": 1.857, "PBEsol": 1.851}, "force_constant_eV_per_Å2": 16.2}, {"assignment": "Si–O stretch of O on C and Si", "at": "O128", "share_percent": 34, "mixed_with": "symmetric Si–C stretch of CH₃ on Si (16%)", "modes": 1, "harmonic_per_cm": {"r²SCAN+rVV10": 744, "rev-vdW-DF2": 721, "PBEsol": 720}, "harmonic_with_D_per_cm": 634, "bond_Å": {"r²SCAN+rVV10": 1.682, "rev-vdW-DF2": 1.7, "PBEsol": 1.7}, "force_constant_eV_per_Å2": 18.5}, {"assignment": "rock of CH₃ on Si", "at": "C118 C122", "modes": 1, "harmonic_per_cm": {"r²SCAN+rVV10": 732, "rev-vdW-DF2": 719, "PBEsol": 702}, "harmonic_with_D_per_cm": 568, "normal_intensity_km_per_mol": {"r²SCAN+rVV10": 0.2, "rev-vdW-DF2": 2.8, "PBEsol": 0.0}, "in_plane_intensity_km_per_mol": {"PBEsol": 0.1}}, {"assignment": "rock of CH₃ on Si", "at": "C118 C122", "share_percent": 58, "mixed_with": "antisymmetric Si–C stretch of CH₃ on Si (31%)", "modes": 1, "harmonic_per_cm": {"r²SCAN+rVV10": 691, "rev-vdW-DF2": 677, "PBEsol": 667}, "harmonic_with_D_per_cm": 550, "normal_intensity_km_per_mol": {"r²SCAN+rVV10": 0.0, "rev-vdW-DF2": 0.1, "PBEsol": 0.3}, "in_plane_intensity_km_per_mol": {"PBEsol": 0.5}}, {"assignment": "torsion of OH on Si", "at": "O97", "coupling_percent": 4, "modes": 1, "harmonic_per_cm": {"r²SCAN+rVV10": 624, "rev-vdW-DF2": 613, "PBEsol": 625}, "harmonic_with_D_per_cm": 450}, {"assignment": "symmetric Si–C stretch of CH₃ on Si", "at": "C118 C122", "share_percent": 48, "mixed_with": "motion of the slab's own bonds (21%); symmetric Si–O stretch of O on two Si (17%)", "coupling_percent": 11, "modes": 1, "harmonic_per_cm": {"r²SCAN+rVV10": 611, "rev-vdW-DF2": 590, "PBEsol": 595}, "harmonic_with_D_per_cm": 561, "bond_Å": {"r²SCAN+rVV10": 1.847, "rev-vdW-DF2": 1.858, "PBEsol": 1.852}, "force_constant_eV_per_Å2": 16.1}], "strongest_left_out_for_their_coupling": ["torsion of OH on Si", "skeletal bend at Si on two C and two O"]}, "difference_spectrum": {"about": "r²SCAN+rVV10's harmonic spectrum of the moving groups alone, after the step less before, for a field along the normal, with Gaussian lines 20 cm⁻¹ wide at half height. These are its largest peaks above 1020 cm⁻¹ that come from the bands given, each as the km/mol of one line of the same height. A band that only shifts makes a loss beside a gain, though one of the two can be too low or too weak to be listed. Gases aren't included. Nor are any groups that were held, whose intensities can change by as much or more, as an adsorbate screens or turns them.", "peaks": [{"per_cm": 3772, "mostly": "O–H stretch of weakly hydrogen-bonded OH on Si"}, {"per_cm": 3696, "mostly": "O–H stretch of weakly hydrogen-bonded OH on Si"}, {"per_cm": 3558, "mostly": "O–H stretch of hydrogen-bonded OH on Si"}, {"per_cm": 3434, "mostly": "O–H stretch of hydrogen-bonded OH on Si"}, {"per_cm": 3104, "gain": 16, "mostly": "antisymmetric C–H stretch of CH₃ on C"}, {"per_cm": 2995, "gain": 31, "mostly": "symmetric C–H stretch of CH₂ on C and O"}, {"per_cm": 1479, "gain": 2.5, "mostly": "antisymmetric deformation of CH₃ on C"}, {"per_cm": 1446, "gain": 6.1, "mostly": "antisymmetric deformation of CH₃ on Si"}, {"per_cm": 1280, "gain": 38, "mostly": "umbrella of CH₃ on Si"}, {"per_cm": 1192, "mostly": "antisymmetric Si–O stretch of O on two Si"}, {"per_cm": 1123, "mostly": "rock of CH₃ on C"}, {"per_cm": 1052, "mostly": "O–C stretch of CH₂ on C and O"}], "held_groups": "By PBEsol's forces in fields of ±0.1 V/Å, and with each bond as a local mode, the held bonds' stretches' summed normal intensity goes from 24 to 24 km/mol for 4 O–H."}, "run_times": ["r²SCAN+rVV10 relaxation in VASP, after a rough warm-up in PBEsol, 2 runs (112 to 128 atoms): 509 to 1,026 s each on 32 vCPUs (AMD EPYC).", "r²SCAN+rVV10 force constants and dipole derivatives by finite differences in VASP, after a rough warm-up in PBEsol, 13 runs (112 to 128 atoms): 1,083 to 8,005 s each on 32 vCPUs (AMD EPYC, Intel Xeon).", "rev-vdW-DF2 relaxation in VASP, after a rough warm-up in PBEsol, 2 runs (112 to 128 atoms): 1,088 to 1,349 s each on 16 vCPUs (AMD EPYC).", "rev-vdW-DF2 force constants and dipole derivatives by finite differences in VASP, after a rough warm-up in PBEsol, 10 runs (112 to 128 atoms): 891 to 8,232 s each on 16 vCPUs (AMD EPYC, Intel Xeon).", "PBEsol relaxation in VASP, after a rough warm-up in PBEsol, 2 runs (112 to 128 atoms): 649 to 1,024 s each on 16 vCPUs (AMD EPYC).", "PBEsol force constants and dipole derivatives by finite differences in VASP, after a rough warm-up in PBEsol, 10 runs (112 to 128 atoms): 567 to 6,599 s each on 16 vCPUs (AMD EPYC, Intel Xeon).", "PBEsol Born charges by perturbation theory in VASP, after a rough warm-up in PBEsol, 2 runs (112 to 128 atoms): 2,656 to 6,724 s each on 16 vCPUs (AMD EPYC, Intel Xeon).", "PBEsol forces in two fields along the normal in VASP, after a rough warm-up in PBEsol, 2 runs (112 to 128 atoms): 276 to 370 s each on 16 vCPUs (AMD EPYC)."]}